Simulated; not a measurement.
{"kind": "a ferroelectric domain wall's energy and its barrier to moving", "material": "HfO₂", "phase": "the polar orthorhombic phase (Pca2₁), with its long axis a, its polar and spacer layers of oxygen stacked along b, and its polar axis c. Its non-polar parent is taken as the cubic fluorite", "condition": "a bulk crystal strained across its polar axis, by −1.5% along a and 0% along b, with c relaxed, as in a film", "wall": "180° wall on (010), with the tetragonal pattern kept and the polar layers shifted by half a cell", "domains": "B is A under the operation (a,−b,−c) about a cation's site of the cubic fluorite. The tetragonal pattern is the oxygen columns' alternating shift along a.", "route": "As the wall moves, each oxygen stays within its own tetrahedron of cations.", "method": "Plane-wave PAW DFT at 0 K, with no applied field and no zero-point energy, in our DFT code, whose builds are named with the runs below. The main method is r²SCAN+rVV10, on whose forces the structures were relaxed. The periodic cell has 132 sites and two walls, and is 55 Å long. Its first two vectors are the single domain's, and its third was free, under that domain's own stress, so that the energies are enthalpies. The two domains were joined at a plane and relaxed, from 1 start. The learned potential PET-MAD then relaxed 15 shaken or shifted copies of one wall, and found no other low form that passed our tests. The step is a climbing elastic band of 7 images, on which one wall moves by 5.02 Å to its next like place, everywhere at once. PET-MAD relaxed 6 starting paths, and DFT 1 of them, with steps that the potential proposed. For those starts and steps, a rough term for long-range electric fields was added to the potential. All that was done again in r²SCAN and PBEsol, each from its own relaxed crystal. The values in LDA and HSE06 are single points on the main method's structures, stretched to each one's own lattice, which tend to agree better than separate relaxations would. Our DFT code's energies are on a 4×4×1 k-mesh through Γ, where the relaxations had it shifted, at a cutoff of 540 eV (510 in HSE06). Its search for lower electronic states was on for each of those points, which were closed shells, without spin. A real wall moves far more easily, by small nuclei and with the help of heat.", "numerical_checks": "In a few early wurtzites and PbTiO₃, VASP's wall energies and barriers on the same structures lay within 3% of these. In 19 walls a search three times as wide changed no energy by over 0.1%, and lowered no barrier by over 3.4 mJ/m² (7%). In short cells of 17 wurtzites and PbTiO₃ the RPA's wall energies lay 3 to 14% over r²SCAN's, and its barriers within 9%. In AgI, CuI and CuBr its energies were 25 to 290% higher, and its barriers up to 41%. In nine fluorites its energies lay within 3%, but for the Pbca wall's, which were about 10 mJ/m² (35 to 71%) lower, and its barriers were up to 54% higher. In longer cells GaN's values moved by under 1%, and the energy and barrier of PbTiO₃'s 90° wall by 1.5 and 11%.", "series": ["The 180° wall on (010), with the tetragonal pattern kept and the polar layers shifted by half a cell, moving so that each oxygen stays within its own tetrahedron of cations, in bulk HfO₂ that is strained across its polar axis, changing the strain along a"], "lab_check": "No measured wall energy, barrier or binding energy was found for HfO₂ or ZrO₂, so these values are unchecked. Of the first twelve 180° walls calculated in Hf₀.₅Zr₀.₅O₂, the main method's lowest is the one that is locally Pbca, which is the one that has been imaged (PMC8814215). That is a weak test, since earlier calculations agree. A preprint's line scans find more La at two of HfO₂'s walls than in the domains (arXiv:2603.15041), and our mark, set beforehand, was that La paired with a vacancy binds by over 0.05 eV at more than half of the walls. It does so at four of the six that were calculated, one of them by only 0.07 eV, and the other two give no binding, since the vacancy hops. That too is weak, as it tests only a sign, and our rule for telling a hop was settled after those runs.", "wall_energy_mJ_per_m2": {"r²SCAN+rVV10": 404.0, "r²SCAN": 385.1, "PBEsol": 370.0, "LDA": 386.3, "HSE06": 360.2}, "barrier_to_one_step_mJ_per_m2": {"r²SCAN+rVV10": 129.7, "r²SCAN": 113.4, "PBEsol": 121.4, "LDA": 114.8, "HSE06": 118.9}, "agreement": "The methods agree on the sign of the wall's energy, and span 11% of the largest value. The methods agree on the sign of the barrier, and span 13% of the largest value.", "frame": "The wall lies in the xy plane, with the domain A above it and B below, and a step moves it upwards, so that B grows. From the non-polar parent, A's cations are shifted against its anions towards +x, and B's towards −x, and at a 90° wall both towards +z as well. A row is a line of atoms along x.", "in_r²SCAN+rVV10": {"single_domain": {"lattice_Å": {"a": 5.153, "b": 5.018, "c": 5.067}, "tensile_stress_GPa": {"a": -5.9, "b": -1.9, "c": 0.0}, "change_of_polarisation_as_the_wall_passes_by_Berry_phases_µC_per_cm2": 112.6}, "expansion_across_the_wall_pm": 7, "offset_of_A's_cation_lattice_from_B's_along_x_and_y_pm": [-4, 0], "rows_across_the_wall": {"columns": "element, height above the wall (Å), shift along x (Å) from the middle of its four cations in the cubic parent", "rows": ["O -8.8 0.567", "O -8.8 0.571", "O -6.3 0.011", "O -6.3 0.010", "O -3.8 0.470", "O -3.8 0.525", "O -1.3 0.063", "O -1.3 -0.047", "O 1.3 -0.063", "O 1.3 0.047", "O 3.8 -0.469", "O 3.8 -0.525", "O 6.3 -0.011", "O 6.3 -0.010", "O 8.8 -0.567", "O 8.8 -0.573"]}, "bonds_and_charges": {"about": "An ion's neighbours are the counter-ions within 1.27 times the mean of its three shortest bonds.", "in_a_domain": {"Hf": {"ions_by_number_of_neighbours": {"7": 4}, "shortest_mean_longest_bond_Å": [2.026, 2.136, 2.218], "least_and_most_Bader_charge": [2.73, 2.73]}, "O": {"least_and_most_Bader_charge": [-1.37, -1.36]}}, "within_2.9_Å_of_the_wall": {"Hf": {"ions_by_number_of_neighbours": {"7": 4, "8": 2}, "shortest_mean_longest_bond_Å": [2.023, 2.168, 2.366], "least_and_most_Bader_charge": [2.74, 2.74]}, "O": {"least_and_most_Bader_charge": [-1.38, -1.36]}}, "the_same_at_the_top_of_the_step": {"Hf": {"ions_by_number_of_neighbours": {"8": 6}, "shortest_mean_longest_bond_Å": [2.034, 2.215, 2.561], "least_and_most_Bader_charge": [2.74, 2.75]}, "O": {"least_and_most_Bader_charge": [-1.38, -1.36]}}}, "step": {"wall's_area_in_the_cell_Å2": 26.1, "images'_energies_meV": [0, 47, 143, 199, 211, 199, 144, 48, 0], "share_of_the_step's_dipole_by_formal_charges": [0.0, 0.12, 0.25, 0.38, 0.5, 0.63, 0.76, 0.89, 1.0], "furthest_move": "O, by 0.81 Å", "order": "The cell's 4 moving rows go one after another.", "field_that_would_tilt_every_image_below_the_start_to_first_order_MV_per_cm": 6.2}}, "in_r²SCAN": {"lattice_Å": {"a": 5.168, "b": 5.03, "c": 5.081}, "tensile_stress_GPa": {"a": -5.7, "b": -1.8, "c": 0.0}, "change_of_polarisation_as_the_wall_passes_by_Berry_phases_µC_per_cm2": 109.4}, "in_PBEsol": {"lattice_Å": {"a": 5.15, "b": 5.018, "c": 5.066}, "tensile_stress_GPa": {"a": -5.6, "b": -1.8, "c": 0.0}, "change_of_polarisation_as_the_wall_passes_by_Berry_phases_µC_per_cm2": 113.1}, "band_edges": {"about": "On the k-mesh, with the potentials lined up in the middles of the domains.", "r²SCAN+rVV10": {"gap_of_a_single_domain_eV": 4.984, "gap_of_the_cell_with_walls_eV": 4.925, "shifts_of_its_valence_and_conduction_edges_eV": [0.06, 0.0]}, "HSE06": {"gap_of_a_single_domain_eV": 6.121, "gap_of_the_cell_with_walls_eV": 6.058, "shifts_of_its_valence_and_conduction_edges_eV": [0.07, 0.01]}}, "structure_in_r²SCAN+rVV10": {"about": "The atoms within 5.5 Å of the plane where the domains were joined, in Å.", "cell": [[5.067, 0.0, 0.0], [0.0, 5.153, 0.0], [-0.001, 0.0, 55.33]], "atoms": ["Hf 0.020 0.153 -5.125", "Hf 2.554 2.423 -5.125", "O 1.786 0.726 -4.093", "O 4.319 1.851 -4.093", "O 1.841 3.289 -3.461", "O 4.375 4.441 -3.461", "Hf 0.078 2.700 -2.454", "Hf 2.612 -0.123 -2.454", "O 1.370 1.450 -1.318", "O 3.904 1.126 -1.318", "O 1.261 4.087 -1.196", "O 3.794 3.643 -1.196", "Hf 0.003 0.046 0.006", "Hf 2.536 2.530 0.006", "O 1.168 1.126 1.331", "O 3.702 1.450 1.330", "O 1.278 3.642 1.208", "O 3.811 4.086 1.208", "Hf -0.074 2.699 2.466", "Hf 2.460 -0.124 2.466", "O 0.753 1.850 4.105", "O 3.287 0.725 4.106", "O 0.697 4.440 3.473", "O 3.231 3.288 3.473", "Hf -0.015 0.153 5.137", "Hf 2.518 2.423 5.137"]}, "run_times": ["r²SCAN+rVV10 relaxation of the unit cell in our DFT code, with starts or steps proposed by the learned potential PET-MAD, and its Berry phases, 2 runs (12 atoms): 73 to 178 s each on 8 vCPUs (AMD EPYC, Intel Xeon).", "r²SCAN+rVV10 relaxations and elastic bands of a clean wall in our DFT code, with starts or steps proposed by the learned potential PET-MAD and a rough term for long-range fields (132 atoms): 4,075 s on 16 vCPUs (Intel Xeon 6975P-C).", "r²SCAN+rVV10 single points in our DFT code, with a search for lower electronic states (132 atoms): 1,885 s on 16 vCPUs (Intel Xeon).", "LDA relaxation of the unit cell in our DFT code, with starts or steps proposed by the learned potential PET-MAD, and its Berry phases, 2 runs (12 atoms): 55 to 106 s each on 8 vCPUs (AMD EPYC, Intel Xeon).", "LDA single points in our DFT code, with a search for lower electronic states (132 atoms): 361 s on 16 vCPUs (AMD EPYC).", "HSE06 relaxation of the unit cell in our DFT code, with starts or steps proposed by the learned potential PET-MAD, 2 runs (12 atoms): 63 to 90 s each on 8 vCPUs (AMD EPYC).", "HSE06 single points in our DFT code, with a search for lower electronic states (132 atoms): 170 s on one H100.", "r²SCAN relaxation of the unit cell in our DFT code, with starts or steps proposed by the learned potential PET-MAD, and its Berry phases, 2 runs (12 atoms): 61 to 764 s each on 8 vCPUs (AMD EPYC, Intel Xeon).", "r²SCAN relaxations and elastic bands of a clean wall in our DFT code, with starts or steps proposed by the learned potential PET-MAD and a rough term for long-range fields (132 atoms): 14,154 s on 16 vCPUs (Intel Xeon Platinum 8375C).", "r²SCAN single points in our DFT code, with a search for lower electronic states (132 atoms): 2,231 s on 16 vCPUs (Intel Xeon).", "PBEsol relaxation of the unit cell in our DFT code, with starts or steps proposed by the learned potential PET-MAD, and its Berry phases, 2 runs (12 atoms): 63 to 237 s each on 8 vCPUs (AMD EPYC, Intel Xeon).", "PBEsol relaxations and elastic bands of a clean wall in our DFT code, with starts or steps proposed by the learned potential PET-MAD and a rough term for long-range fields (132 atoms): 3,661 s on 16 vCPUs (Intel Xeon 6975P-C).", "PBEsol single points in our DFT code, with a search for lower electronic states (132 atoms): 344 s on 16 vCPUs (Intel Xeon 6975P-C)."]}